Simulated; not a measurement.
{"formula": "RbCuPdF5", "space_group": "Imma", "property": "electric field gradients and quadrupole couplings", "method": {"name": "r²SCAN+U (U = 3 eV on Cu)", "program": "dft", "known_error": "In our tests on 74 crystals, none a known magnet or with a U, 83 quadrupole couplings lay typically 10% from the measured ones, but small ones can be far off, and in four salts with nearly degenerate d orbitals Fe's Mössbauer splittings were mostly 1.6 to 3 times too large."}, "notes": ["The gradients are for atoms at rest. Vzz is the tensor's principal value of largest size. A coupling is the size of eQVzz/h, for the isotope's tabulated quadrupole moment Q (Stone, IAEA, INDC(NDS)-0833, 2021). A site's number counts its element's sites in the structure's order.", "The gradients are those of the magnetic state, whose order, uneven filling of the orbitals or slight distortion can give a site a gradient or an asymmetry that the structure's symmetry forbids. Where it makes a site's atoms differ, the largest is given. An NQR line leaves out the hyperfine field of that order, which would split it.", "The remaining notes are on the crystal's structure and ground state.", "In our tests on five chlorides and bromides, the gap in r²SCAN with a U was up to 1.5 eV too narrow. We have tested no fluoride, whose gap may be several eV too narrow.", "r²SCAN+U can choose the wrong magnetic order, or give one to a crystal that really has none.", "Where Cu is beyond divalent, the gap and the moments can be false: r²SCAN with a U gave both to LaCuO₃, whose films are paramagnetic metals (Wang et al., arXiv:2504.07369, 2025)."], "caution": "The crystal's structure or ground state is in some doubt; see the notes after the results.", "values": {"sites": {"Rb": {"Vzz_1e21_V_per_m2": 5.18, "asymmetry": 0.57, "isotope": "87Rb", "quadrupole_coupling_size_MHz": 16.7, "highest_NQR_line_MHz": 8.8}, "Cu": {"Vzz_1e21_V_per_m2": 29.8, "asymmetry": 0.05, "Vzz_axis": "towards a neighbouring F", "isotope": "63Cu", "quadrupole_coupling_size_MHz": 158, "highest_NQR_line_MHz": 79.2}, "Pd": {"Vzz_1e21_V_per_m2": null}, "F1": {"Vzz_1e21_V_per_m2": 13.3, "asymmetry": 0.23}, "F2": {"Vzz_1e21_V_per_m2": 14.1, "asymmetry": 0.36}}}, "structure": {"cell": {"a": 6.327, "b": 7.243, "c": 10.837}, "sites": [["Rb", "4e", 0, 0.25, 0.5829], ["Cu", "4a", 0, 0, 0], ["Pd", "4c", 0.25, 0.25, 0.25], ["F", "4e", 0, 0.25, 0.9416], ["F", "16j", 0.2457, 0.0587, 0.1205]], "relaxed_in": "r²SCAN+U (U = 3 eV on Cu)", "starting_structure": "a calculated one from the Materials Cloud three-dimensional crystals database, as copied in the data set Massive Atomic Diversity"}, "ground_state": {"method": "r²SCAN+U", "program": "dft", "energy_above_hull_meV_per_atom": 14, "magnetic_order": "antiferromagnetic"}, "notes_on_the_results": {"notes": ["In 10²¹ V/m², Vzz comes out as −28.8 (asymmetry 0.03) at Pd. That isn't given as a value, since it's what is left of large parts that cancel, on which our codes have disagreed.", "Among the atoms of Cu, Vzz lies along 2 different directions.", "By Löwdin's projections, Cu's d orbitals hold 9.14 electrons, and dxy + dx²−y² − (dxz + dyz)/2 − dz² is +0.80, with z along the axis of Vzz. These counts move charge from anions to cations, so they compare only between sites with like neighbours, and to about 0.03 electron. A positive imbalance makes Vzz more positive, but uneven p orbitals, which aren't counted, often outweigh it.", "The remaining notes are on the crystal's structure and ground state.", "The electrons with a U may settle in several states, and this is the lowest that a search found in this cell."]}, "run_times": {"this_property": ["r²SCAN+U single point with electric field gradients (16 atoms, 144 k-points, spin-polarised): 27 s on 16 vCPUs (AMD EPYC).", "r²SCAN+U single point (16 atoms, 144 k-points, spin-polarised): 29 s on 16 vCPUs (AMD EPYC).", "Together these used 15 vCPU-minutes."]}}